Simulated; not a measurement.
{"formula": "Li2LaCeS4", "space_group": "P2/m", "property": "refractive index and optical absorption", "method": {"name": "r²SCAN by independent particles, moved to HSE06's gap, without excitons, local fields, phonons or spin–orbit coupling", "program": "dft", "known_error": "We have no test on magnets, and in our tests on 54 other crystals with direct gaps over 1.2 eV, it missed the refractive index measured below the gap by 3% on average."}, "notes": ["Spin–orbit coupling, which is left out, splits a partly filled f shell, and may change the gap and this spectrum markedly.", "The onsets share the error of HSE06's gap. We have no test on such magnets, and in our tests on 44 magnetic insulators of 3d metals HSE06 missed the measured gap by 0.7 eV on average.", "Coordinates of k are in the reciprocal axes of the conventional cell.", "The remaining notes are on the crystal's structure and ground state.", "r²SCAN leaves the 4f electron of trivalent Ce at the Fermi level, which can make an insulator a metal. A partly filled 4f shell has several states in r²SCAN, and a calculation can end in one that is up to 0.1 eV per atom above the lowest.", "Beside the open 4f shell of trivalent Ce, Eu or Yb, the gap in r²SCAN usually opens at the 4f levels, and was 4 to 8 times too narrow in our tests on five oxides.", "r²SCAN can choose the wrong magnetic order, or give one to a crystal that really has none."], "caution": "Some of these results are doubtful; see the notes after them.", "values": {"refractive_index_at_long_wavelengths": 2.15, "electronic_permittivity": 4.64, "refractive_index_at_589_nm": 2.22, "refractive_index_at_589_nm_by_polarisation": {"perpendicular to the bc plane": 2.15, "along b": 2.26, "along c": 2.26}, "birefringence_at_long_wavelengths": 0.093, "birefringence_at_589_nm": 0.107, "abbe_number": null, "onset_of_direct_absorption_at_1_per_μm_eV": 2.85, "onset_above_band_gap_eV": 0.14, "onset_of_direct_absorption_at_10_per_μm_eV": 5.14, "direct_absorption_at_589_nm_per_μm": 0, "efficiency_of_an_ideal_solar_cell_0.5_μm_thick_by_direct_absorption_percent": 5.5}, "structure": {"cell": {"a": 6.644, "b": 4.133, "c": 7.159, "beta": 111.07}, "sites": [["Li", "1a", 0, 0, 0], ["Li", "1f", 0, 0.5, 0.5], ["La", "1e", 0.5, 0.5, 0], ["Ce", "1g", 0.5, 0, 0.5], ["S", "2m", 0.2434, 0, 0.7449], ["S", "2n", 0.244, 0.5, 0.2506]], "relaxed_in": "r²SCAN", "starting_structure": "a calculated one from the Alexandria database"}, "ground_state": {"method": "r²SCAN", "program": "dft", "energy_above_hull_meV_per_atom": 52, "magnetic_order": "ferromagnetic", "kind_of_order_is_decided_in_this_method": false}, "notes_on_the_results": {"notes": ["Every transition is moved up by 2.03 eV, which makes the least direct gap 2.72 eV, as in HSE06. That is also its band gap, to within 0.02 eV.", "The transition across r²SCAN's least direct gap, at the zone-boundary point k = (0.5, 0.5, −0.5), is weak: its Kane energy 2|p|²/m is 0.02 eV, as a mean over polarisations. The first transition at that point whose mean Kane energy is 1 eV or more lies 2.48 eV higher.", "Some polarisation reaches 1 per μm at 2.80 eV, but from 4.69 to 4.94 eV none does, and only at 5.02 eV do they all. The first polarisation lies at 35° from c and the last at 35° from c, 0° apart. In between, the strongest absorption falls back to 0.35 per μm, at 4.37 eV.", "Up to 10 eV, the mean ε₂, smoothed by 0.1 eV, has peaks of 0.29 at 3.1 eV, 7.0 at 6.0 eV and 11 at 8.6 eV.", "The mean index rises by 0.0606 from 656 to 486 nm, for an Abbe number of 20.2, which doesn't count, since the crystal absorbs at or near those wavelengths.", "Sunlight (AM1.5G) offers 3.9 mA/cm² above the band gap of 2.71 eV, of which a film 500 nm thick on a mirror, with no reflection at its front, absorbs 2.5. With only the radiative loss of a perfect absorber with that gap, a film's efficiency would be 5.5%. That is as uncertain as the absorption near the edge.", "The shift exceeds the gap that it corrects, so the strength of the absorption near the edge is uncertain. Where that absorption is strong, the index is uncertain too, even at long wavelengths. In a magnet one shift for all transitions is crude, and those within an ion's own shell, which colour many such crystals, are missing. r²SCAN misplaces the f levels of La and Ce, so the transitions from or to them are unreliable.", "A weaker band lies below the main absorption, and the onset at 1 per μm may be either's.", "The remaining notes are on the crystal's structure and ground state.", "The magnetic order is undecided, since the lowest states are too close to rank with confidence.", "The gap depends on the order: in r²SCAN and on the same k-points, another state, with opposed spins and no net moment, has a gap that is 0.08 eV wider."]}, "run_times": {"this_property": ["HSE06 single point with band energies (8 atoms, 50 k-points, bands at 6 k-points, spin-polarised): 3.3 min on 16 vCPUs (Intel Xeon).", "r²SCAN single point with independent-particle optics, 2 runs (8 atoms, 240 k-points, spin-polarised): 47 s (1 k-point for the optics, 37 empty bands) and 2.7 min (59 empty bands, k·p interpolation between the k-points) on 16 vCPUs (Intel Xeon).", "Together these used 1.8 vCPU-hours."]}}